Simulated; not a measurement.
{"formula": "AlSb", "space_group": "F-43m", "property": "relaxed structure and ground state", "method": {"name": "revPBE+D3", "program": "dft", "in_general": "The crystal is relaxed with density functional theory in a plane-wave PAW code, using revPBE+D3, with spin. That is revPBE, a GGA functional, with the D3(BJ) correction for dispersion forces. DFT starts from a learned potential's guess (PET-MAD or PET-OMat) where that lies near the starting structure, and from the starting structure too where the guess goes far. A few collinear magnetic orders are tried wherever a moment survives, and the relaxation keeps the starting symmetry unless such an order lowers it. All this is at 0 K, for perfectly ordered crystals, without zero-point energy, spin–orbit coupling or a Hubbard U."}, "structure": {"cell": {"a": 6.118}, "sites": [["Al", "4a", 0, 0, 0], ["Sb", "4c", 0.25, 0.25, 0.25]], "relaxed_in": "revPBE+D3", "starting_structure": "a measured one from the Crystallography Open Database", "before_relaxation": {"space_group": "F-43m", "cell": {"a": 6.126}, "sites": [["Al", "4a", 0, 0, 0], ["Sb", "4c", 0.25, 0.25, 0.25]]}}, "values": {"volume_Å3_per_atom": 28.62, "density_g_per_cm3": 4.31, "formation_energy_eV_per_atom": -0.016, "band_gap_eV": 1.25, "least_direct_gap_eV": 1.77, "magnetic_order": "none"}, "measured": ["Measured at an unlisted temperature: a = 6.135 Å (Wyckoff, Crystal Structures, volume 1, 1963; COD 9008832). The relaxed volume is 0.8% smaller.", "The calculation began from the structure of COD 1010152 (Owen and Preston, Proceedings of the Physical Society of London, 1923, doi:10.1088/1478-7814/36/1/339)."], "notes_on_the_results": {"notes": ["Relaxed AlSb: space group F-43m, 2 atoms in the primitive cell, 28.62 Å³ per atom, 4.31 g/cm³", "Neighbours: Al has 4 Sb at 2.65 Å [tetrahedron]. Sb has 4 Al at 2.65 Å [tetrahedron].", "Formation energy: −0.016 eV per atom, from fcc Al (space group Fm-3m) and rhombohedral Sb (space group R-3m).", "Magnetism: no moments survive from a start with parallel spins.", "Band gap (revPBE+D3): 1.25 eV, indirect, from Γ to a point near k = (0.89, 0, 0). The least direct gap is 1.77 eV, at Γ. Here k is in the reciprocal axes of the conventional cell."]}, "run_times": {"this_calculation": ["revPBE+D3 single point, 2 runs (2 atoms): 1 s (9×9×9 k-mesh) and 2 s (6×6×6 k-mesh, spin-polarised) on 4 vCPUs (Intel Xeon).", "revPBE+D3 relaxation (2 atoms, 6×6×6 k-mesh, 5 steps): 3 s on 4 vCPUs (Intel Xeon).", "revPBE+D3 single point with band energies, 2 runs (2 atoms, 6×6×6 k-mesh): 1 s (bands at 19 k-points) and 2 s (bands at 46 k-points) on 4 vCPUs (Intel Xeon).", "s-dftd3, D3 dispersion energies at several volumes (2 atoms): 1 s on 4 vCPUs (AMD EPYC).", "Together these used 40 vCPU-seconds."]}}